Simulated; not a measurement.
{"formula": "Ba4NS", "space_group": "C2/m", "property": "band gap", "method": {"name": "HSE06, without phonons or spin–orbit coupling", "program": "dft", "known_error": "In our tests HSE06 left no gap in two magnets that are measured to have one of about 1 eV or more."}, "notes": ["The calculation keeps the crystal's symmetry, so it could miss a gap that needs orbitals or charges to order, or atoms to pair."], "caution": "The crystal's structure or ground state is in some doubt; see the notes after the results.", "values": {"band_gap_eV": 0.0}, "structure": {"cell": {"a": 15.407, "b": 4.163, "c": 7.499, "beta": 101.66}, "sites": [["Ba", "4i", 0.1101, 0, 0.7556], ["Ba", "4i", 0.3966, 0, 0.8117], ["N", "2a", 0, 0, 0], ["S", "2d", 0, 0.5, 0.5]], "relaxed_in": "r²SCAN+rVV10", "starting_structure": "a calculated one from the Alexandria database"}, "ground_state": {"method": "r²SCAN+rVV10", "program": "dft", "energy_above_hull_meV_per_atom": 93, "band_gap_eV": 0.0, "magnetic_order": "ferromagnetic", "kind_of_order_is_decided_in_this_method": false}, "notes_on_the_results": {"notes": ["Neither spin has a gap at the Fermi level in HSE06.", "The remaining notes are on the crystal's structure and ground state.", "The magnetic order is undecided, since no order with opposed spins was tried. DFT often gives a metal weak moments that the real one lacks, so this one's may not be real."]}, "run_times": {"this_property": ["HSE06 single point with band energies (6 atoms, 80 k-points, bands at 11 k-points, spin-polarised): 72 s on 16 vCPUs (AMD EPYC)."]}}